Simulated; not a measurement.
{"material": "amorphous SiO₂/largely crystalline HfO₂ with an oxide layer of 50% Mg and 50% Th", "family": "dipole layers between amorphous silica and largely crystalline hafnia", "design": {"dopant": "Th", "codopant": "Mg", "share": 50}, "added_cations_1e14_per_cm2": {"Mg": 3.63, "Th": 3.63}, "method": "Learned potentials made this structure. NEP89 quenched the two films, and PET-MAD relaxed them, and then, with every mass set to 25 u, melted the middle of the stack at 5000 K, held it at 3200 K for 4.5 ps, cooled it to 1400 K in 9 ps and then to 100 K, and relaxed it. r²SCAN at 500 eV (PAW, Γ point, dipole correction) then relaxed it for up to 12 steps, towards 0.12 eV/Å. Atoms tagged 0 stayed where the potentials put them, and those tagged 2 moved as one body. The undoped stacks' and crystalline oxides' values were calculated beforehand in the DFT code, with the same PAW files. A threshold shift is the vacuum step of a blank, which is the same stack with a layer of HfO₂, less this stack's.", "check_against_measurements": "This method missed its check: for six elements, differences between mean shifts were 0.32 V off, where 0.25 was allowed and predicting no change gives 0.44. That supports a large change's direction, and not its size. The other quantities are unchecked. No measured shift was compared for Th.", "limits": "There is no silicon channel, gate metal or fixed charge, and the layer was put at the interface by hand. The potentials have no explicit long-range electrostatics. PET-MAD's energies favour large dipoles more than r²SCAN's do, so it probably exaggerates differences between layers. The slab's free faces can set its gap. The melt's height is fixed by an assumed volume for each oxide, which the added thickness mostly repeats.", "note": "This is one small glass. Its step scatters from glass to glass by 0.6 to 1.2 V, depending on the layer, so only the mean of many is a prediction. A state's shares are as the DFT code divides it among the atoms, and another division would give other shares.", "zero_of_the_shifts": "The blank only adds HfO₂ to HfO₂, which should shift nothing, yet its vacuum step lies 0.26 ± 0.05 V from that of the stack with no layer, for an unknown cause. So the zero of these shifts is unsure by about that much, and those from the blank were mostly more negative than the measured ones.", "threshold_shift_of_all_cells_V": {"mean": -0.279, "standard_error": 0.066, "cells": 128, "mean_from_the_stack_with_no_layer": -0.014}, "r2SCAN": {"vacuum_step_hafnia_less_silica_eV": -1.061, "slab_gap_eV": 3.641, "highest_filled_state_shares": {"Si": 0.0, "O": 0.94, "Hf": 0.05, "Th": 0.0, "Mg": 0.0}, "lowest_empty_state_shares": {"Si": 0.0, "O": 0.44, "Hf": 0.56, "Th": 0.0, "Mg": 0.0}, "threshold_shift_V": -0.099, "largest_force_left_eV_per_angstrom": 0.102, "dopants": {"Mg": {"effective_coordination_number": 4.05, "oxygen_bond_angstrom": 2.052, "share_of_its_oxygens_on_Si": 0.75, "share_of_its_oxygens_on_Hf": 0.25}, "Th": {"effective_coordination_number": 5.12, "oxygen_bond_angstrom": 2.326, "share_of_its_oxygens_on_Si": 0.45, "share_of_its_oxygens_on_Hf": 0.5}}, "Si_O_Si_bridges": 41, "oxygens_on_one_Si": 14, "O_O_bonds": 0}, "structure_from_the_learned_potentials": {"cell_angstrom": [10.5, 10.5, 29.0], "elements": "Si Si O O Si O Si O Si Si O O O O O O Si O O Si O O Si O O O O O Si O O O O Si O O Si Si O O Si O Si Si O O Si Si O O O O O O Si O O O O O O O Si O O Si O Si Si O O Si O O O O O O Hf O Hf O O O Hf O O O O O O O Hf O O Hf O O O Hf O Hf Hf Hf Hf O Hf O Hf Hf O Hf O O O O O Hf O O Hf Hf O O Hf Hf O O O O O O O O O Hf Hf O O O Hf O Hf Hf O O Th O Th O O O O O Th O Mg Mg Mg O O Th Mg O", "tags": "01010000111000011101111001001111111001100001110001010110001110011110111022211112211121111122122211112122122121122121211221212111121112221121111211111111111111111111", "positions_angstrom": [[4.026, 0.804, 6.062], [9.145, 4.132, 10.713], [7.85, 9.579, 5.216], [6.684, 7.413, 9.81], [6.425, 9.243, 5.973], [7.815, 1.216, 8.43], [9.622, 6.257, 5.891], [5.628, 2.714, 8.709], [5.95, 7.427, 15.711], [2.49, 0.765, 11.342], [2.041, 4.539, 12.529], [0.784, 2.546, 5.371], [5.471, 4.987, 5.422], [0.204, 5.222, 5.19], [9.85, 6.064, 7.51], [4.251, 7.336, 8.614], [6.979, 2.154, 9.457], [2.191, 9.244, 8.801], [6.724, 6.075, 7.483], [5.75, 6.578, 8.785], [8.071, 3.251, 9.877], [3.453, 3.781, 10.117], [1.031, 3.258, 12.483], [9.876, 7.841, 5.544], [8.093, 5.905, 5.381], [6.021, 9.286, 11.511], [2.8, 4.302, 5.31], [1.184, 4.244, 7.383], [7.31, 8.505, 10.805], [6.51, 1.303, 10.761], [1.648, 6.463, 8.653], [2.098, 1.256, 9.812], [6.053, 0.627, 13.341], [4.588, 3.944, 9.036], [5.436, 5.232, 9.638], [3.598, 0.368, 7.595], [8.024, 10.09, 8.339], [2.655, 7.703, 9.083], [6.469, 6.784, 19.582], [4.524, 2.376, 5.906], [1.084, 0.961, 5.674], [5.212, 10.276, 5.589], [9.383, 9.387, 5.786], [9.466, 7.737, 13.148], [10.232, 4.822, 9.711], [4.087, 0.609, 11.539], [1.238, 4.073, 5.772], [2.177, 0.593, 8.384], [4.113, 4.438, 7.563], [7.091, 6.266, 15.816], [6.049, 7.687, 5.575], [2.837, 7.966, 13.265], [2.629, 0.649, 5.193], [8.16, 9.514, 9.852], [9.2, 2.734, 14.29], [6.734, 9.429, 7.576], [9.28, 9.691, 7.391], [1.032, 0.646, 7.262], [8.27, 5.174, 11.547], [10.238, 3.203, 11.506], [2.64, 7.437, 10.754], [10.432, 10.447, 5.092], [4.257, 4.004, 6.005], [9.391, 9.017, 14.178], [9.09, 1.128, 14.411], [1.89, 8.254, 12.034], [0.357, 7.761, 12.286], [0.467, 5.274, 8.404], [5.676, 0.393, 11.794], [8.198, 7.949, 12.051], [1.788, 9.853, 11.678], [6.55, 6.152, 5.888], [5.455, 9.875, 23.096], [7.921, 8.456, 21.753], [2.905, 9.998, 23.209], [0.652, 9.148, 17.25], [1.277, 1.435, 17.429], [0.155, 1.315, 21.196], [2.67, 3.094, 17.705], [10.428, 10.026, 23.252], [9.757, 1.452, 22.899], [3.303, 8.317, 17.558], [9.203, 5.361, 17.342], [6.535, 2.936, 16.076], [9.524, 4.789, 22.766], [6.704, 0.109, 16.122], [4.522, 6.802, 15.295], [8.591, 8.516, 17.631], [6.874, 1.802, 18.488], [1.488, 2.84, 19.536], [3.016, 6.656, 23.137], [7.945, 4.604, 21.582], [5.092, 1.319, 19.199], [0.52, 3.115, 23.045], [8.39, 6.481, 23.227], [6.676, 10.06, 21.526], [9.365, 3.199, 19.026], [3.981, 1.341, 17.44], [5.415, 4.938, 21.144], [2.445, 6.453, 17.584], [5.484, 1.4, 21.29], [4.893, 8.311, 19.025], [4.16, 8.338, 22.647], [1.85, 3.111, 21.52], [7.706, 10.411, 17.816], [2.673, 8.365, 21.233], [1.561, 10.062, 21.603], [4.919, 6.022, 12.59], [4.212, 1.152, 22.9], [10.455, 1.427, 19.016], [9.143, 6.738, 19.457], [9.582, 8.131, 22.804], [0.33, 6.541, 23.108], [5.318, 8.434, 21.05], [2.75, 4.903, 21.292], [9.17, 3.59, 15.674], [5.737, 1.842, 23.908], [5.079, 4.992, 19.128], [6.822, 4.69, 18.208], [8.607, 3.061, 23.608], [6.886, 6.43, 21.709], [10.317, 5.024, 19.057], [7.996, 0.971, 22.178], [0.219, 4.904, 21.113], [4.279, 5.039, 22.801], [7.714, 6.648, 17.915], [9.208, 10.286, 19.428], [3.952, 10.122, 19.26], [1.172, 6.806, 19.193], [3.436, 3.116, 22.97], [0.16, 8.33, 21.182], [3.873, 6.59, 19.296], [3.022, 3.092, 15.671], [5.508, 6.868, 23.083], [2.69, 1.247, 21.378], [1.643, 6.566, 21.538], [8.019, 3.248, 17.348], [6.436, 9.976, 19.421], [5.968, 4.394, 23.587], [4.202, 3.149, 19.269], [2.536, 10.175, 17.707], [9.18, 1.208, 17.252], [10.212, 8.56, 19.01], [6.797, 2.909, 22.668], [1.902, 1.886, 12.333], [1.288, 10.12, 19.491], [5.03, 1.797, 15.206], [1.28, 4.628, 17.762], [0.313, 0.004, 15.439], [9.247, 6.342, 13.958], [8.01, 3.273, 13.371], [5.106, 3.757, 13.981], [5.995, 7.964, 17.28], [2.406, 10.392, 15.617], [3.306, 5.062, 14.517], [6.273, 8.39, 14.443], [4.732, 7.877, 13.287], [7.492, 10.042, 14.378], [3.509, 5.37, 11.252], [0.29, 3.127, 13.946], [1.61, 6.13, 15.733], [6.997, 5.199, 13.374], [10.177, 5.412, 15.543], [3.81, 4.926, 17.398]]}, "structure_after_r2SCAN": {"cell_angstrom": [10.5, 10.5, 29.0], "elements": "Si Si O O Si O Si O Si Si O O O O O O Si O O Si O O Si O O O O O Si O O O O Si O O Si Si O O Si O Si Si O O Si Si O O O O O O Si O O O O O O O Si O O Si O Si Si O O Si O O O O O O Hf O Hf O O O Hf O O O O O O O Hf O O Hf O O O Hf O Hf Hf Hf Hf O Hf O Hf Hf O Hf O O O O O Hf O O Hf Hf O O Hf Hf O O O O O O O O O Hf Hf O O O Hf O Hf Hf O O Th O Th O O O O O Th O Mg Mg Mg O O Th Mg O", "tags": "01010000111000011101111001001111111001100001110001010110001110011110111022211112211121111122122211112122122121122121211221212111121112221121111211111111111111111111", "positions_angstrom": [[4.026, 0.804, 6.062], [9.134, 4.159, 10.696], [7.85, 9.579, 5.216], [6.667, 7.422, 9.797], [6.425, 9.243, 5.973], [7.815, 1.216, 8.43], [9.622, 6.257, 5.891], [5.628, 2.714, 8.709], [5.945, 7.545, 15.62], [2.476, 0.803, 11.302], [2.004, 4.584, 12.468], [0.784, 2.546, 5.371], [5.471, 4.987, 5.422], [0.204, 5.222, 5.19], [9.85, 6.064, 7.51], [4.243, 7.345, 8.599], [6.989, 2.174, 9.439], [2.186, 9.271, 8.792], [6.724, 6.075, 7.483], [5.739, 6.584, 8.775], [8.069, 3.286, 9.84], [3.454, 3.78, 10.109], [1.018, 3.288, 12.437], [9.876, 7.841, 5.544], [8.093, 5.905, 5.381], [6.0, 9.326, 11.446], [2.8, 4.302, 5.31], [1.184, 4.244, 7.383], [7.29, 8.521, 10.778], [6.524, 1.342, 10.751], [1.649, 6.474, 8.633], [2.071, 1.295, 9.786], [6.008, 0.679, 13.283], [4.591, 3.941, 9.032], [5.425, 5.238, 9.627], [3.598, 0.368, 7.595], [8.024, 10.09, 8.339], [2.644, 7.724, 9.059], [6.454, 6.96, 19.47], [4.524, 2.376, 5.906], [1.084, 0.961, 5.674], [5.212, 10.276, 5.589], [9.383, 9.387, 5.786], [9.448, 7.786, 13.089], [10.243, 4.838, 9.713], [4.072, 0.627, 11.466], [1.238, 4.073, 5.772], [2.177, 0.593, 8.384], [4.113, 4.438, 7.563], [7.074, 6.376, 15.728], [6.049, 7.687, 5.575], [2.795, 8.014, 13.225], [2.629, 0.649, 5.193], [8.168, 9.513, 9.842], [9.175, 2.792, 14.222], [6.734, 9.429, 7.576], [9.28, 9.691, 7.391], [1.032, 0.646, 7.262], [8.272, 5.22, 11.512], [10.223, 3.2, 11.469], [2.622, 7.48, 10.726], [10.432, 10.447, 5.092], [4.257, 4.004, 6.005], [9.395, 9.087, 14.089], [9.051, 1.189, 14.365], [1.859, 8.299, 11.984], [0.325, 7.803, 12.201], [0.467, 5.274, 8.404], [5.658, 0.424, 11.738], [8.163, 7.973, 12.025], [1.758, 9.9, 11.64], [6.55, 6.152, 5.888], [5.448, 10.05, 22.975], [7.914, 8.63, 21.632], [2.898, 10.173, 23.088], [0.691, 9.263, 17.153], [1.288, 1.58, 17.324], [0.142, 1.496, 21.077], [2.656, 3.259, 17.605], [10.421, 10.201, 23.131], [9.75, 1.626, 22.778], [3.335, 8.486, 17.447], [9.197, 5.514, 17.236], [6.495, 3.085, 16.014], [9.517, 4.964, 22.645], [6.689, 0.25, 16.035], [4.502, 6.934, 15.235], [8.615, 8.668, 17.515], [6.905, 1.945, 18.404], [1.474, 3.015, 19.417], [3.009, 6.831, 23.016], [7.938, 4.778, 21.461], [5.105, 1.488, 19.086], [0.513, 3.29, 22.925], [8.382, 6.656, 23.106], [6.669, 10.235, 21.405], [9.363, 3.354, 18.91], [3.997, 1.512, 17.34], [5.412, 5.102, 21.023], [2.446, 6.631, 17.473], [5.477, 1.574, 21.169], [4.893, 8.479, 18.915], [4.153, 8.513, 22.526], [1.843, 3.286, 21.399], [7.718, 10.559, 17.714], [2.666, 8.54, 21.112], [1.554, 10.236, 21.482], [4.885, 6.103, 12.546], [4.205, 1.326, 22.779], [10.449, 1.585, 18.896], [9.129, 6.889, 19.364], [9.575, 8.305, 22.683], [0.322, 6.716, 22.987], [5.312, 8.607, 20.938], [2.743, 5.078, 21.171], [9.137, 3.707, 15.57], [5.73, 2.017, 23.787], [5.061, 5.158, 19.009], [6.82, 4.855, 18.128], [8.6, 3.236, 23.487], [6.879, 6.605, 21.588], [10.311, 5.176, 18.943], [7.988, 1.146, 22.057], [0.214, 5.074, 20.996], [4.272, 5.214, 22.68], [7.716, 6.808, 17.818], [9.209, 10.436, 19.326], [3.953, 10.3, 19.159], [1.165, 6.974, 19.074], [3.429, 3.29, 22.849], [0.151, 8.486, 21.064], [3.862, 6.758, 19.186], [2.995, 3.237, 15.572], [5.501, 7.042, 22.962], [2.683, 1.422, 21.257], [1.636, 6.74, 21.418], [7.986, 3.403, 17.252], [6.426, 10.136, 19.303], [5.961, 4.569, 23.467], [4.198, 3.313, 19.167], [2.559, 10.343, 17.6], [9.195, 1.336, 17.146], [10.214, 8.712, 18.902], [6.79, 3.083, 22.547], [1.918, 1.926, 12.305], [1.284, 10.288, 19.38], [5.001, 1.895, 15.129], [1.286, 4.8, 17.66], [0.331, 0.084, 15.338], [9.247, 6.402, 13.902], [7.992, 3.3, 13.283], [5.079, 3.846, 13.915], [6.009, 8.109, 17.174], [2.464, 10.565, 15.517], [3.274, 5.187, 14.436], [6.274, 8.499, 14.351], [4.702, 7.962, 13.231], [7.496, 10.144, 14.301], [3.508, 5.403, 11.194], [0.281, 3.129, 13.894], [1.6, 6.275, 15.63], [6.964, 5.228, 13.346], [10.169, 5.534, 15.468], [3.8, 5.088, 17.285]]}, "run_times": ["melt and quench of 2 cells with the learned potential PET-MAD, 64 runs (164 atoms): 2,047 to 6,307 s each on 4 vCPUs (AMD EPYC, Intel Xeon).", "r²SCAN relaxation, 128 runs (164 atoms): 174 to 1,179 s each on 16 vCPUs (AMD EPYC, Intel Xeon).", "HSE06 single point, 4 runs (164 atoms): 700 to 747 s each on 16 vCPUs (AMD EPYC)."]}